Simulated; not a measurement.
{"material": "amorphous La₀.₇Zn₀.₃O₁.₁₆N₀.₁₃ on GaN", "family": "amorphous insulators on GaN and silicon carbide", "design": {"channel": "GaN", "host": "La", "guest": "Zn", "share": 0.3, "nitrogen": 0.1}, "what": "one periodic stack of amorphous La₀.₇Zn₀.₃O₁.₁₆N₀.₁₃ and GaN(0001), with two interfaces", "formula": "Ga120La33Zn14H18N127O62", "method": "Quenched from the melt with the learned potential PET-MAD, and partly relaxed in r²SCAN with the channel's inner planes held. The barriers use this stack's line-up, HSE06 edges for the channel, and dielectric-dependent PBE0 edges for the vibrating glass. The channel is two mirrored halves, whose backs are capped with hydrogen and face each other across a gap.", "check_against_measurements": {"summary": "Barriers for holes were compared with 18 photoemission values from three groups, mostly of simple oxides on GaN. A change of insulator within one group's values was 0.63 eV off, against 1.03 eV for predicting no change, but among the metal oxides alone it was hardly better than predicting no change. Barriers for electrons failed the same check (1.6 eV off, no better than no change), and oxynitrides, the interface's own dipole and the other properties are unchecked.", "properties": {"barrier for holes": {"bar": "missed, with an error in a change of 0.63 eV, where 0.5 was allowed and predicting no change gives 1.03", "least_change_taken_as_resolved": "0.65 eV"}}, "failed": {"barrier for electrons": "an error in a change of 1.63 eV, against a bar of 0.50 and 1.60 for predicting no change"}}, "known_limit": "Against 12 measured cases on GaN and SiC, ten of this method's conduction edges were within about 0.8 eV, as often high as low. MgO's was about 3 eV too low, and that of an oxide of Al and Ti 1.5 eV too high. So a change in the barrier for electrons between insulators was no better than predicting none.", "caveats": ["By our own rule, a cell is partly crystallised if its cations' strongest Bragg peak is over half a perfect crystal's. Glassy ones have 0.15 to 0.4 of it, and some lie between.", "The hybrid's gaps of these glasses can miss those of real films by about 2 eV either way. Silica's is 9.9 eV against a measured 8.9 (Afanas'ev and Stesmans, 2000), and MgO's barriers on GaN are 2.3 eV for holes and 0.1 for electrons, against a measured 1.2 and 2.8 (Supardan and colleagues, 2019)."], "against_photoemission": "This very pair wasn't compared. In the check's La₂O₃ on GaN, the barrier for holes is 0.97 eV below one group's measured value. Nitrogen moves the valence edge, and this design may miss by another amount.", "quench_ps": 13.8, "partly_crystallised": false, "strongest_bragg_peak_of_the_cations": 0.235, "barriers_ev": {"electrons": 1.498, "holes": -0.843}, "r2scan_gap_at_one_k_point_ev": 1.112, "largest_force_left_ev_angstrom": 0.552, "structure_from_learned_potential": {"lattice_angstrom": [[9.567, 5.524, 0.0], [-9.567, 5.524, 0.0], [0.0, 0.0, 48.661]], "sites_fractional": [["Ga", 0.0007, 0.4996, 0.5695], ["Ga", 0.1649, 0.8293, 0.5785], ["Ga", 0.0104, 0.0029, 0.5774], ["Ga", 0.1689, 0.3384, 0.5783], ["Ga", 0.343, 0.6682, 0.5737], ["Ga", 0.3401, 0.1684, 0.5755], ["Ga", 0.4964, 0.495, 0.5792], ["Ga", 0.6669, 0.8316, 0.569], ["Ga", 0.5046, 0.0002, 0.5758], ["Ga", 0.6701, 0.3368, 0.5765], ["Ga", 0.8327, 0.6689, 0.58], ["Ga", 0.8323, 0.1685, 0.5782], ["N", 0.1705, 0.6667, 0.5635], ["N", 0.3327, 0.9948, 0.5636], ["N", 0.1712, 0.1713, 0.5638], ["N", 0.3357, 0.4981, 0.5626], ["N", 0.5053, 0.8383, 0.5608], ["N", 0.5047, 0.3367, 0.5631], ["N", 0.6646, 0.6625, 0.5643], ["N", 0.8376, 0.0017, 0.5651], ["N", 0.6696, 0.1686, 0.5633], ["N", 0.8367, 0.5067, 0.5634], ["N", 0.0006, 0.8316, 0.5644], ["N", 0.9981, 0.3305, 0.5633], ["Ga", 0.1684, 0.6687, 0.5224], ["Ga", 0.3329, 0.9992, 0.5234], ["Ga", 0.1677, 0.1677, 0.5236], ["Ga", 0.3339, 0.4985, 0.5231], ["Ga", 0.4996, 0.8345, 0.5212], ["Ga", 0.5004, 0.334, 0.5233], ["Ga", 0.666, 0.6631, 0.5231], ["Ga", 0.8361, 0.0023, 0.5229], ["Ga", 0.6671, 0.1671, 0.5233], ["Ga", 0.8319, 0.501, 0.5227], ["Ga", 0.0, 0.8327, 0.524], ["Ga", 0.0003, 0.3314, 0.5226], ["N", 0.0, 0.5, 0.5101], ["N", 0.1667, 0.8333, 0.5101], ["N", 0.0, 0.0, 0.5101], ["N", 0.1667, 0.3333, 0.5101], ["N", 0.3333, 0.6667, 0.5101], ["N", 0.3333, 0.1667, 0.5101], ["N", 0.5, 0.5, 0.5101], ["N", 0.6667, 0.8333, 0.5101], ["N", 0.5, 0.0, 0.5101], ["N", 0.6667, 0.3333, 0.5101], ["N", 0.8333, 0.6667, 0.5101], ["N", 0.8333, 0.1667, 0.5101], ["Ga", 0.0, 0.5, 0.4698], ["Ga", 0.1667, 0.8333, 0.4698], ["Ga", 0.0, 0.0, 0.4698], ["Ga", 0.1667, 0.3333, 0.4698], ["Ga", 0.3333, 0.6667, 0.4698], ["Ga", 0.3333, 0.1667, 0.4698], ["Ga", 0.5, 0.5, 0.4698], ["Ga", 0.6667, 0.8333, 0.4698], ["Ga", 0.5, 0.0, 0.4698], ["Ga", 0.6667, 0.3333, 0.4698], ["Ga", 0.8333, 0.6667, 0.4698], ["Ga", 0.8333, 0.1667, 0.4698], ["N", 0.1667, 0.6667, 0.4567], ["N", 0.3333, 1.0, 0.4567], ["N", 0.1667, 0.1667, 0.4567], ["N", 0.3333, 0.5, 0.4567], ["N", 0.5, 0.8333, 0.4567], ["N", 0.5, 0.3333, 0.4567], ["N", 0.6667, 0.6667, 0.4567], ["N", 0.8333, 1.0, 0.4567], ["N", 0.6667, 0.1667, 0.4567], ["N", 0.8333, 0.5, 0.4567], ["N", 0.0, 0.8333, 0.4567], ["N", 1.0, 0.3333, 0.4567], ["Ga", 0.1667, 0.6667, 0.4165], ["Ga", 0.3333, 1.0, 0.4165], ["Ga", 0.1667, 0.1667, 0.4165], ["Ga", 0.3333, 0.5, 0.4165], ["Ga", 0.5, 0.8333, 0.4165], ["Ga", 0.5, 0.3333, 0.4165], ["Ga", 0.6667, 0.6667, 0.4165], ["Ga", 0.8333, 1.0, 0.4165], ["Ga", 0.6667, 0.1667, 0.4165], ["Ga", 0.8333, 0.5, 0.4165], ["Ga", 0.0, 0.8333, 0.4165], ["Ga", 1.0, 0.3333, 0.4165], ["N", 0.0, 0.5, 0.4033], ["N", 0.1667, 0.8333, 0.4033], ["N", 0.0, 0.0, 0.4033], ["N", 0.1667, 0.3333, 0.4033], ["N", 0.3333, 0.6667, 0.4033], ["N", 0.3333, 0.1667, 0.4033], ["N", 0.5, 0.5, 0.4033], ["N", 0.6667, 0.8333, 0.4033], ["N", 0.5, 0.0, 0.4033], ["N", 0.6667, 0.3333, 0.4033], ["N", 0.8333, 0.6667, 0.4033], ["N", 0.8333, 0.1667, 0.4033], ["Ga", 0.0, 0.5, 0.3631], ["Ga", 0.1667, 0.8333, 0.3631], ["Ga", 0.0, 0.0, 0.3631], ["Ga", 0.1667, 0.3333, 0.3631], ["Ga", 0.3333, 0.6667, 0.3631], ["Ga", 0.3333, 0.1667, 0.3631], ["Ga", 0.5, 0.5, 0.3631], ["Ga", 0.6667, 0.8333, 0.3631], ["Ga", 0.5, 0.0, 0.3631], ["Ga", 0.6667, 0.3333, 0.3631], ["Ga", 0.8333, 0.6667, 0.3631], ["Ga", 0.8333, 0.1667, 0.3631], ["N", 0.1667, 0.6667, 0.3499], ["N", 0.3333, 1.0, 0.3499], ["N", 0.1667, 0.1667, 0.3499], ["N", 0.3333, 0.5, 0.3499], ["N", 0.5, 0.8333, 0.3499], ["N", 0.5, 0.3333, 0.3499], ["N", 0.6667, 0.6667, 0.3499], ["N", 0.8333, 1.0, 0.3499], ["N", 0.6667, 0.1667, 0.3499], ["N", 0.8333, 0.5, 0.3499], ["N", 0.0, 0.8333, 0.3499], ["N", 1.0, 0.3333, 0.3499], ["H", 0.3333, 1.0, 0.329], ["H", 0.1667, 0.1667, 0.329], ["H", 0.3333, 0.5, 0.329], ["H", 0.5, 0.8333, 0.329], ["H", 0.6667, 0.6667, 0.329], ["H", 0.6667, 0.1667, 0.329], ["H", 0.8333, 0.5, 0.329], ["H", 0.0, 0.8333, 0.329], ["H", 1.0, 0.3333, 0.329], ["Ga", 0.9994, 0.4966, 0.9986], ["Ga", 0.1657, 0.8332, 0.0092], ["Ga", 0.9992, 0.0012, 0.001], ["Ga", 0.1594, 0.3252, 0.9986], ["Ga", 0.3337, 0.6734, 0.9996], ["Ga", 0.3365, 0.1734, 0.9981], ["Ga", 0.5014, 0.5047, 0.9975], ["Ga", 0.6721, 0.8384, 0.9999], ["Ga", 0.5028, 0.0038, 0.0108], ["Ga", 0.67, 0.3378, 0.9986], ["Ga", 0.8302, 0.6633, 0.9994], ["Ga", 0.8314, 0.1666, 0.0006], ["N", 0.1653, 0.6656, 0.0139], ["N", 0.3333, 0.0033, 0.0134], ["N", 0.1693, 0.1655, 0.0132], ["N", 0.3305, 0.5011, 0.0109], ["N", 0.5024, 0.8351, 0.0142], ["N", 0.5024, 0.338, 0.012], ["N", 0.6661, 0.6688, 0.0127], ["N", 0.8343, 0.0025, 0.0143], ["N", 0.6674, 0.1723, 0.0145], ["N", 0.8356, 0.5003, 0.013], ["N", 0.9981, 0.8323, 0.0137], ["N", 0.9986, 0.3323, 0.0132], ["Ga", 0.166, 0.6631, 0.0544], ["Ga", 0.3328, 0.0027, 0.0556], ["Ga", 0.1671, 0.1672, 0.0532], ["Ga", 0.3331, 0.4989, 0.0522], ["Ga", 0.5006, 0.8302, 0.0547], ["Ga", 0.5011, 0.3349, 0.0525], ["Ga", 0.666, 0.6661, 0.0529], ["Ga", 0.8332, 0.0004, 0.0538], ["Ga", 0.6708, 0.1715, 0.0549], ["Ga", 0.834, 0.5002, 0.0529], ["Ga", 0.9965, 0.8328, 0.0545], ["Ga", 0.0007, 0.3335, 0.0531], ["N", 0.0, 0.5, 0.0665], ["N", 0.1667, 0.8333, 0.0665], ["N", 0.0, 0.0, 0.0665], ["N", 0.1667, 0.3333, 0.0665], ["N", 0.3333, 0.6667, 0.0665], ["N", 0.3333, 0.1667, 0.0665], ["N", 0.5, 0.5, 0.0665], ["N", 0.6667, 0.8333, 0.0665], ["N", 0.5, 0.0, 0.0665], ["N", 0.6667, 0.3333, 0.0665], ["N", 0.8333, 0.6667, 0.0665], ["N", 0.8333, 0.1667, 0.0665], ["Ga", 0.0, 0.5, 0.1067], ["Ga", 0.1667, 0.8333, 0.1067], ["Ga", 0.0, 0.0, 0.1067], ["Ga", 0.1667, 0.3333, 0.1067], ["Ga", 0.3333, 0.6667, 0.1067], ["Ga", 0.3333, 0.1667, 0.1067], ["Ga", 0.5, 0.5, 0.1067], ["Ga", 0.6667, 0.8333, 0.1067], ["Ga", 0.5, 0.0, 0.1067], ["Ga", 0.6667, 0.3333, 0.1067], ["Ga", 0.8333, 0.6667, 0.1067], ["Ga", 0.8333, 0.1667, 0.1067], ["N", 0.1667, 0.6667, 0.1199], ["N", 0.3333, 1.0, 0.1199], ["N", 0.1667, 0.1667, 0.1199], ["N", 0.3333, 0.5, 0.1199], ["N", 0.5, 0.8333, 0.1199], ["N", 0.5, 0.3333, 0.1199], ["N", 0.6667, 0.6667, 0.1199], ["N", 0.8333, 1.0, 0.1199], ["N", 0.6667, 0.1667, 0.1199], ["N", 0.8333, 0.5, 0.1199], ["N", 0.0, 0.8333, 0.1199], ["N", 1.0, 0.3333, 0.1199], ["Ga", 0.1667, 0.6667, 0.1601], ["Ga", 0.3333, 1.0, 0.1601], ["Ga", 0.1667, 0.1667, 0.1601], ["Ga", 0.3333, 0.5, 0.1601], ["Ga", 0.5, 0.8333, 0.1601], ["Ga", 0.5, 0.3333, 0.1601], ["Ga", 0.6667, 0.6667, 0.1601], ["Ga", 0.8333, 1.0, 0.1601], ["Ga", 0.6667, 0.1667, 0.1601], ["Ga", 0.8333, 0.5, 0.1601], ["Ga", 0.0, 0.8333, 0.1601], ["Ga", 1.0, 0.3333, 0.1601], ["N", 0.0, 0.5, 0.1733], ["N", 0.1667, 0.8333, 0.1733], ["N", 0.0, 0.0, 0.1733], ["N", 0.1667, 0.3333, 0.1733], ["N", 0.3333, 0.6667, 0.1733], ["N", 0.3333, 0.1667, 0.1733], ["N", 0.5, 0.5, 0.1733], ["N", 0.6667, 0.8333, 0.1733], ["N", 0.5, 0.0, 0.1733], ["N", 0.6667, 0.3333, 0.1733], ["N", 0.8333, 0.6667, 0.1733], ["N", 0.8333, 0.1667, 0.1733], ["Ga", 0.0, 0.5, 0.2135], ["Ga", 0.1667, 0.8333, 0.2135], ["Ga", 0.0, 0.0, 0.2135], ["Ga", 0.1667, 0.3333, 0.2135], ["Ga", 0.3333, 0.6667, 0.2135], ["Ga", 0.3333, 0.1667, 0.2135], ["Ga", 0.5, 0.5, 0.2135], ["Ga", 0.6667, 0.8333, 0.2135], ["Ga", 0.5, 0.0, 0.2135], ["Ga", 0.6667, 0.3333, 0.2135], ["Ga", 0.8333, 0.6667, 0.2135], ["Ga", 0.8333, 0.1667, 0.2135], ["N", 0.1667, 0.6667, 0.2266], ["N", 0.3333, 1.0, 0.2266], ["N", 0.1667, 0.1667, 0.2266], ["N", 0.3333, 0.5, 0.2266], ["N", 0.5, 0.8333, 0.2266], ["N", 0.5, 0.3333, 0.2266], ["N", 0.6667, 0.6667, 0.2266], ["N", 0.8333, 1.0, 0.2266], ["N", 0.6667, 0.1667, 0.2266], ["N", 0.8333, 0.5, 0.2266], ["N", 0.0, 0.8333, 0.2266], ["N", 1.0, 0.3333, 0.2266], ["H", 0.3333, 1.0, 0.2476], ["H", 0.1667, 0.1667, 0.2476], ["H", 0.3333, 0.5, 0.2476], ["H", 0.5, 0.8333, 0.2476], ["H", 0.6667, 0.6667, 0.2476], ["H", 0.6667, 0.1667, 0.2476], ["H", 0.8333, 0.5, 0.2476], ["H", 0.0, 0.8333, 0.2476], ["H", 1.0, 0.3333, 0.2476], ["O", 0.9492, 0.8251, 0.914], ["Zn", 0.769, 0.5123, 0.8016], ["La", 0.8379, 0.9747, 0.6426], ["La", 0.0453, 0.7177, 0.9398], ["La", 0.4253, 0.458, 0.7113], ["O", 0.1819, 0.4644, 0.7727], ["O", 0.3384, 0.7142, 0.963], ["O", 0.2787, 0.6213, 0.6594], ["O", 0.6974, 0.3522, 0.6132], ["Zn", 0.953, 0.9433, 0.8839], ["O", 0.6168, 0.0005, 0.8587], ["O", 0.1723, 0.7215, 0.7871], ["O", 0.397, 0.3157, 0.6758], ["O", 0.7965, 0.1509, 0.9638], ["O", 0.2917, 0.343, 0.8495], ["La", 0.3083, 0.698, 0.7473], ["O", 0.6794, 0.3326, 0.9612], ["N", 0.857, 0.508, 0.8366], ["La", 0.7162, 0.7283, 0.9307], ["O", 0.8464, 0.6692, 0.7762], ["Zn", 0.2547, 0.7176, 0.6295], ["O", 0.5505, 0.8242, 0.9106], ["O", 0.8002, 0.3781, 0.7766], ["La", 0.6962, 0.2581, 0.8514], ["La", 0.4022, 0.054, 0.7146], ["O", 0.8266, 0.1659, 0.6168], ["Zn", 0.0008, 0.312, 0.6366], ["O", 0.2855, 0.2715, 0.7936], ["O", 0.5967, 0.2012, 0.6652], ["La", 0.7775, 0.2128, 0.6901], ["La", 0.2273, 0.2128, 0.6414], ["O", 0.3266, 0.8249, 0.7008], ["O", 0.8978, 0.3353, 0.8784], ["La", 0.7871, 0.4952, 0.7367], ["O", 0.2533, 0.0049, 0.8018], ["N", 0.9182, 0.196, 0.7293], ["La", 0.6633, 0.7319, 0.7627], ["N", 0.4368, 0.9743, 0.7566], ["La", 0.152, 0.0915, 0.9308], ["O", 0.364, 0.1643, 0.6129], ["La", 0.0274, 0.4952, 0.8], ["O", 0.752, 0.9516, 0.7821], ["La", 0.4146, 0.7055, 0.8732], ["O", 0.019, 0.5038, 0.9612], ["O", 0.8345, 0.6643, 0.9622], ["Zn", 0.7938, 0.709, 0.69], ["La", 0.3562, 0.4948, 0.8098], ["O", 0.0274, 0.0064, 0.6152], ["La", 0.4679, 0.252, 0.7825], ["O", 0.8198, 0.6808, 0.6172], ["La", 0.8512, 0.327, 0.9297], ["Zn", 0.7117, 0.0256, 0.8938], ["O", 0.505, 0.5143, 0.9591], ["La", 0.0808, 0.8374, 0.7626], ["O", 0.5205, 0.2716, 0.8767], ["O", 0.5582, 0.453, 0.7478], ["O", 0.29, 0.8126, 0.8584], ["O", 0.3494, 0.1684, 0.9608], ["La", 0.0415, 0.5907, 0.8689], ["Zn", 0.3363, 0.5257, 0.6286], ["O", 0.5748, 0.5486, 0.8963], ["O", 0.3012, 0.3157, 0.913], ["La", 0.9819, 0.0249, 0.7108], ["La", 0.6982, 0.6019, 0.8535], ["O", 0.5132, 0.9971, 0.6138], ["La", 0.7026, 0.1286, 0.7638], ["O", 0.6471, 0.2348, 0.7267], ["N", 0.1667, 0.8185, 0.6191], ["O", 0.7057, 0.9766, 0.6796], ["O", 0.5752, 0.4566, 0.8116], ["La", 0.5255, 0.3437, 0.9323], ["O", 0.393, 0.699, 0.6095], ["Zn", 0.651, 0.1744, 0.6292], ["O", 0.5016, 0.6964, 0.7263], ["La", 0.0852, 0.6347, 0.6863], ["O", 0.9701, 0.1491, 0.8353], ["O", 0.5546, 0.6918, 0.8404], ["O", 0.1673, 0.0542, 0.8769], ["O", 0.8354, 0.796, 0.727], ["Zn", 0.3421, 0.991, 0.6228], ["La", 0.0816, 0.2959, 0.8733], ["Zn", 0.091, 0.3355, 0.689], ["O", 0.9195, 0.5503, 0.9102], ["O", 0.8643, 0.8392, 0.8508], ["La", 0.2838, 0.4998, 0.9397], ["O", 0.6719, 0.8618, 0.9625], ["La", 0.4953, 0.7738, 0.6819], ["O", 0.2061, 0.5339, 0.8975], ["Zn", 0.86, 0.0393, 0.9459], ["Zn", 0.0736, 0.3409, 0.7456], ["O", 0.9426, 0.8636, 0.6685], ["Zn", 0.4116, 0.3654, 0.8786], ["La", 0.3882, 0.9, 0.8058], ["O", 0.4771, 0.4753, 0.617], ["O", 0.051, 0.6488, 0.7327], ["O", 0.1422, 0.2974, 0.9613], ["La", 0.3616, 0.0163, 0.8826], ["O", 0.5966, 0.621, 0.678], ["N", 0.8999, 0.0712, 0.9061], ["La", 0.7542, 0.9469, 0.8294], ["O", 0.2833, 0.9245, 0.9241], ["O", 0.9772, 0.4078, 0.6689], ["La", 0.5077, 0.9399, 0.9443], ["O", 0.1814, 0.025, 0.7291], ["Zn", 0.9985, 0.8168, 0.6326], ["La", 0.159, 0.1102, 0.828], ["O", 0.4492, 0.7126, 0.7852], ["O", 0.9831, 0.9829, 0.964], ["O", 0.1611, 0.5054, 0.8377], ["N", 0.1661, 0.3612, 0.6162], ["O", 0.8248, 0.5472, 0.6882], ["N", 0.0144, 0.1668, 0.6678], ["La", 0.6279, 0.4439, 0.6494], ["O", 0.582, 0.1419, 0.8087], ["O", 0.6147, 0.1218, 0.9127], ["O", 0.2133, 0.4729, 0.7135]]}, "structure_after_r2scan": {"lattice_angstrom": [[9.567, 5.524, 0.0], [-9.567, 5.524, 0.0], [0.0, 0.0, 48.661]], "sites_fractional": [["Ga", 0.0002, 0.4992, 0.5705], ["Ga", 0.1697, 0.8363, 0.5804], ["Ga", 0.0072, 0.9993, 0.5773], ["Ga", 0.1662, 0.3345, 0.5788], ["Ga", 0.3407, 0.6666, 0.5744], ["Ga", 0.3396, 0.167, 0.5768], ["Ga", 0.4949, 0.4952, 0.5786], ["Ga", 0.6642, 0.83, 0.5691], ["Ga", 0.4998, 0.9971, 0.5749], ["Ga", 0.6683, 0.3345, 0.5771], ["Ga", 0.8324, 0.6685, 0.5797], ["Ga", 0.8299, 0.165, 0.5777], ["N", 0.1693, 0.6681, 0.5643], ["N", 0.3318, 0.9964, 0.5632], ["N", 0.17, 0.1685, 0.564], ["N", 0.3324, 0.4964, 0.5626], ["N", 0.5021, 0.8345, 0.5604], ["N", 0.5037, 0.3355, 0.5634], ["N", 0.6641, 0.6622, 0.5637], ["N", 0.8359, 0.9993, 0.5644], ["N", 0.6678, 0.1673, 0.563], ["N", 0.8348, 0.504, 0.5637], ["N", 0.0022, 0.8306, 0.5643], ["N", 0.9965, 0.3296, 0.5634], ["Ga", 0.1682, 0.6693, 0.5233], ["Ga", 0.3322, 0.9995, 0.5236], ["Ga", 0.1679, 0.1675, 0.5241], ["Ga", 0.3334, 0.4984, 0.5234], ["Ga", 0.4993, 0.834, 0.5213], ["Ga", 0.5001, 0.3335, 0.5237], ["Ga", 0.6659, 0.6632, 0.5232], ["Ga", 0.8359, 0.0019, 0.5231], ["Ga", 0.6669, 0.1673, 0.5234], ["Ga", 0.8318, 0.5007, 0.5232], ["Ga", 0.0009, 0.8328, 0.5244], ["Ga", 0.0002, 0.3315, 0.523], ["N", 0.0, 0.5, 0.5101], ["N", 0.1667, 0.8333, 0.5101], ["N", 0.0, 0.0, 0.5101], ["N", 0.1667, 0.3333, 0.5101], ["N", 0.3333, 0.6667, 0.5101], ["N", 0.3333, 0.1667, 0.5101], ["N", 0.5, 0.5, 0.5101], ["N", 0.6667, 0.8333, 0.5101], ["N", 0.5, 0.0, 0.5101], ["N", 0.6667, 0.3333, 0.5101], ["N", 0.8333, 0.6667, 0.5101], ["N", 0.8333, 0.1667, 0.5101], ["Ga", 0.0, 0.5, 0.4698], ["Ga", 0.1667, 0.8333, 0.4698], ["Ga", 0.0, 0.0, 0.4698], ["Ga", 0.1667, 0.3333, 0.4698], ["Ga", 0.3333, 0.6667, 0.4698], ["Ga", 0.3333, 0.1667, 0.4698], ["Ga", 0.5, 0.5, 0.4698], ["Ga", 0.6667, 0.8333, 0.4698], ["Ga", 0.5, 0.0, 0.4698], ["Ga", 0.6667, 0.3333, 0.4698], ["Ga", 0.8333, 0.6667, 0.4698], ["Ga", 0.8333, 0.1667, 0.4698], ["N", 0.1667, 0.6667, 0.4567], ["N", 0.3333, 1.0, 0.4567], ["N", 0.1667, 0.1667, 0.4567], ["N", 0.3333, 0.5, 0.4567], ["N", 0.5, 0.8333, 0.4567], ["N", 0.5, 0.3333, 0.4567], ["N", 0.6667, 0.6667, 0.4567], ["N", 0.8333, 1.0, 0.4567], ["N", 0.6667, 0.1667, 0.4567], ["N", 0.8333, 0.5, 0.4567], ["N", 0.0, 0.8333, 0.4567], ["N", 1.0, 0.3333, 0.4567], ["Ga", 0.1667, 0.6667, 0.4165], ["Ga", 0.3333, 1.0, 0.4165], ["Ga", 0.1667, 0.1667, 0.4165], ["Ga", 0.3333, 0.5, 0.4165], ["Ga", 0.5, 0.8333, 0.4165], ["Ga", 0.5, 0.3333, 0.4165], ["Ga", 0.6667, 0.6667, 0.4165], ["Ga", 0.8333, 1.0, 0.4165], ["Ga", 0.6667, 0.1667, 0.4165], ["Ga", 0.8333, 0.5, 0.4165], ["Ga", 0.0, 0.8333, 0.4165], ["Ga", 1.0, 0.3333, 0.4165], ["N", 0.0, 0.5, 0.4033], ["N", 0.1667, 0.8333, 0.4033], ["N", 0.0, 0.0, 0.4033], ["N", 0.1667, 0.3333, 0.4033], ["N", 0.3333, 0.6667, 0.4033], ["N", 0.3333, 0.1667, 0.4033], ["N", 0.5, 0.5, 0.4033], ["N", 0.6667, 0.8333, 0.4033], ["N", 0.5, 0.0, 0.4033], ["N", 0.6667, 0.3333, 0.4033], ["N", 0.8333, 0.6667, 0.4033], ["N", 0.8333, 0.1667, 0.4033], ["Ga", 0.0, 0.5, 0.3631], ["Ga", 0.1667, 0.8333, 0.3631], ["Ga", 0.0, 0.0, 0.3631], ["Ga", 0.1667, 0.3333, 0.3631], ["Ga", 0.3333, 0.6667, 0.3631], ["Ga", 0.3333, 0.1667, 0.3631], ["Ga", 0.5, 0.5, 0.3631], ["Ga", 0.6667, 0.8333, 0.3631], ["Ga", 0.5, 0.0, 0.3631], ["Ga", 0.6667, 0.3333, 0.3631], ["Ga", 0.8333, 0.6667, 0.3631], ["Ga", 0.8333, 0.1667, 0.3631], ["N", 0.1667, 0.6667, 0.3499], ["N", 0.3333, 1.0, 0.3499], ["N", 0.1667, 0.1667, 0.3499], ["N", 0.3333, 0.5, 0.3499], ["N", 0.5, 0.8333, 0.3499], ["N", 0.5, 0.3333, 0.3499], ["N", 0.6667, 0.6667, 0.3499], ["N", 0.8333, 1.0, 0.3499], ["N", 0.6667, 0.1667, 0.3499], ["N", 0.8333, 0.5, 0.3499], ["N", 0.0, 0.8333, 0.3499], ["N", 1.0, 0.3333, 0.3499], ["H", 0.3333, 1.0, 0.329], ["H", 0.1667, 0.1667, 0.329], ["H", 0.3333, 0.5, 0.329], ["H", 0.5, 0.8333, 0.329], ["H", 0.6667, 0.6667, 0.329], ["H", 0.6667, 0.1667, 0.329], ["H", 0.8333, 0.5, 0.329], ["H", 0.0, 0.8333, 0.329], ["H", 1.0, 0.3333, 0.329], ["Ga", 0.9979, 0.4986, 0.998], ["Ga", 0.1651, 0.8321, 0.0081], ["Ga", 0.9984, 0.0005, 0.9999], ["Ga", 0.1599, 0.3272, 0.9978], ["Ga", 0.3306, 0.6704, 0.9998], ["Ga", 0.3347, 0.1727, 0.9972], ["Ga", 0.4996, 0.5029, 0.9965], ["Ga", 0.6694, 0.839, 0.9992], ["Ga", 0.5035, 0.0041, 0.0093], ["Ga", 0.6685, 0.3383, 0.9979], ["Ga", 0.8276, 0.6639, 0.999], ["Ga", 0.834, 0.1681, 0.001], ["N", 0.1636, 0.6651, 0.0143], ["N", 0.3332, 0.0031, 0.0131], ["N", 0.1679, 0.1654, 0.0128], ["N", 0.3307, 0.5005, 0.0112], ["N", 0.5003, 0.8346, 0.0141], ["N", 0.5002, 0.3369, 0.0118], ["N", 0.6631, 0.6688, 0.0124], ["N", 0.8338, 0.0012, 0.0142], ["N", 0.6675, 0.1727, 0.0143], ["N", 0.8335, 0.5012, 0.0129], ["N", 0.9978, 0.8323, 0.0135], ["N", 0.0003, 0.3355, 0.0133], ["Ga", 0.1656, 0.6634, 0.0542], ["Ga", 0.3328, 0.0027, 0.0548], ["Ga", 0.1669, 0.1673, 0.0525], ["Ga", 0.3332, 0.4986, 0.0518], ["Ga", 0.5005, 0.8307, 0.0542], ["Ga", 0.5007, 0.3349, 0.052], ["Ga", 0.6653, 0.6659, 0.0524], ["Ga", 0.8332, 1.0, 0.0534], ["Ga", 0.6703, 0.1712, 0.0543], ["Ga", 0.8337, 0.5001, 0.0525], ["Ga", 0.9965, 0.8329, 0.0539], ["Ga", 0.0011, 0.3342, 0.0528], ["N", 0.0, 0.5, 0.0665], ["N", 0.1667, 0.8333, 0.0665], ["N", 0.0, 0.0, 0.0665], ["N", 0.1667, 0.3333, 0.0665], ["N", 0.3333, 0.6667, 0.0665], ["N", 0.3333, 0.1667, 0.0665], ["N", 0.5, 0.5, 0.0665], ["N", 0.6667, 0.8333, 0.0665], ["N", 0.5, 0.0, 0.0665], ["N", 0.6667, 0.3333, 0.0665], ["N", 0.8333, 0.6667, 0.0665], ["N", 0.8333, 0.1667, 0.0665], ["Ga", 0.0, 0.5, 0.1067], ["Ga", 0.1667, 0.8333, 0.1067], ["Ga", 0.0, 0.0, 0.1067], ["Ga", 0.1667, 0.3333, 0.1067], ["Ga", 0.3333, 0.6667, 0.1067], ["Ga", 0.3333, 0.1667, 0.1067], ["Ga", 0.5, 0.5, 0.1067], ["Ga", 0.6667, 0.8333, 0.1067], ["Ga", 0.5, 0.0, 0.1067], ["Ga", 0.6667, 0.3333, 0.1067], ["Ga", 0.8333, 0.6667, 0.1067], ["Ga", 0.8333, 0.1667, 0.1067], ["N", 0.1667, 0.6667, 0.1199], ["N", 0.3333, 1.0, 0.1199], ["N", 0.1667, 0.1667, 0.1199], ["N", 0.3333, 0.5, 0.1199], ["N", 0.5, 0.8333, 0.1199], ["N", 0.5, 0.3333, 0.1199], ["N", 0.6667, 0.6667, 0.1199], ["N", 0.8333, 1.0, 0.1199], ["N", 0.6667, 0.1667, 0.1199], ["N", 0.8333, 0.5, 0.1199], ["N", 0.0, 0.8333, 0.1199], ["N", 1.0, 0.3333, 0.1199], ["Ga", 0.1667, 0.6667, 0.1601], ["Ga", 0.3333, 1.0, 0.1601], ["Ga", 0.1667, 0.1667, 0.1601], ["Ga", 0.3333, 0.5, 0.1601], ["Ga", 0.5, 0.8333, 0.1601], ["Ga", 0.5, 0.3333, 0.1601], ["Ga", 0.6667, 0.6667, 0.1601], ["Ga", 0.8333, 1.0, 0.1601], ["Ga", 0.6667, 0.1667, 0.1601], ["Ga", 0.8333, 0.5, 0.1601], ["Ga", 0.0, 0.8333, 0.1601], ["Ga", 1.0, 0.3333, 0.1601], ["N", 0.0, 0.5, 0.1733], ["N", 0.1667, 0.8333, 0.1733], ["N", 0.0, 0.0, 0.1733], ["N", 0.1667, 0.3333, 0.1733], ["N", 0.3333, 0.6667, 0.1733], ["N", 0.3333, 0.1667, 0.1733], ["N", 0.5, 0.5, 0.1733], ["N", 0.6667, 0.8333, 0.1733], ["N", 0.5, 0.0, 0.1733], ["N", 0.6667, 0.3333, 0.1733], ["N", 0.8333, 0.6667, 0.1733], ["N", 0.8333, 0.1667, 0.1733], ["Ga", 0.0, 0.5, 0.2135], ["Ga", 0.1667, 0.8333, 0.2135], ["Ga", 0.0, 0.0, 0.2135], ["Ga", 0.1667, 0.3333, 0.2135], ["Ga", 0.3333, 0.6667, 0.2135], ["Ga", 0.3333, 0.1667, 0.2135], ["Ga", 0.5, 0.5, 0.2135], ["Ga", 0.6667, 0.8333, 0.2135], ["Ga", 0.5, 0.0, 0.2135], ["Ga", 0.6667, 0.3333, 0.2135], ["Ga", 0.8333, 0.6667, 0.2135], ["Ga", 0.8333, 0.1667, 0.2135], ["N", 0.1667, 0.6667, 0.2266], ["N", 0.3333, 1.0, 0.2266], ["N", 0.1667, 0.1667, 0.2266], ["N", 0.3333, 0.5, 0.2266], ["N", 0.5, 0.8333, 0.2266], ["N", 0.5, 0.3333, 0.2266], ["N", 0.6667, 0.6667, 0.2266], ["N", 0.8333, 1.0, 0.2266], ["N", 0.6667, 0.1667, 0.2266], ["N", 0.8333, 0.5, 0.2266], ["N", 0.0, 0.8333, 0.2266], ["N", 1.0, 0.3333, 0.2266], ["H", 0.3333, 1.0, 0.2476], ["H", 0.1667, 0.1667, 0.2476], ["H", 0.3333, 0.5, 0.2476], ["H", 0.5, 0.8333, 0.2476], ["H", 0.6667, 0.6667, 0.2476], ["H", 0.6667, 0.1667, 0.2476], ["H", 0.8333, 0.5, 0.2476], ["H", 0.0, 0.8333, 0.2476], ["H", 1.0, 0.3333, 0.2476], ["O", 0.8939, 0.7841, 0.9073], ["Zn", 0.7222, 0.4763, 0.8017], ["La", 0.8161, 0.9472, 0.6413], ["La", 0.017, 0.711, 0.9364], ["La", 0.3872, 0.4355, 0.71], ["O", 0.1444, 0.44, 0.7722], ["O", 0.3256, 0.7064, 0.9638], ["O", 0.2606, 0.6091, 0.6583], ["O", 0.6909, 0.341, 0.6141], ["Zn", 0.9244, 0.9341, 0.8826], ["O", 0.582, 0.9699, 0.8639], ["O", 0.1363, 0.7076, 0.7859], ["O", 0.3809, 0.2923, 0.6755], ["O", 0.8121, 0.1577, 0.9646], ["O", 0.2634, 0.3119, 0.8475], ["La", 0.2721, 0.6686, 0.7471], ["O", 0.674, 0.3345, 0.9608], ["N", 0.8285, 0.4899, 0.836], ["La", 0.6816, 0.7072, 0.93], ["O", 0.8052, 0.6342, 0.7761], ["Zn", 0.2552, 0.725, 0.6301], ["O", 0.4936, 0.7634, 0.914], ["O", 0.751, 0.3439, 0.7765], ["La", 0.6753, 0.2438, 0.8505], ["La", 0.3604, 0.0277, 0.7147], ["O", 0.817, 0.15, 0.6159], ["Zn", 0.9903, 0.2876, 0.6375], ["O", 0.233, 0.2325, 0.7899], ["O", 0.5269, 0.1165, 0.6603], ["La", 0.7346, 0.1846, 0.6874], ["La", 0.2043, 0.1884, 0.6423], ["O", 0.2941, 0.798, 0.7023], ["O", 0.8688, 0.309, 0.8779], ["La", 0.7387, 0.4555, 0.7352], ["O", 0.2809, 0.0246, 0.8154], ["N", 0.8947, 0.1866, 0.7245], ["La", 0.6265, 0.6997, 0.7636], ["N", 0.4011, 0.9697, 0.7585], ["La", 0.1445, 0.0953, 0.9293], ["O", 0.3618, 0.164, 0.6139], ["La", 0.9888, 0.4777, 0.7986], ["O", 0.7272, 0.9275, 0.7786], ["La", 0.4019, 0.6987, 0.8708], ["O", 0.0114, 0.512, 0.961], ["O", 0.8235, 0.6683, 0.9622], ["Zn", 0.7647, 0.6769, 0.689], ["La", 0.3159, 0.4597, 0.8085], ["O", 0.0141, 0.9947, 0.6148], ["La", 0.4209, 0.2167, 0.7838], ["O", 0.8179, 0.6808, 0.6164], ["La", 0.8483, 0.3215, 0.9303], ["Zn", 0.716, 0.0439, 0.8934], ["O", 0.499, 0.5068, 0.9583], ["La", 0.0228, 0.7922, 0.7569], ["O", 0.4959, 0.2458, 0.8774], ["O", 0.5128, 0.422, 0.7461], ["O", 0.2573, 0.7848, 0.8568], ["O", 0.3427, 0.16, 0.9601], ["La", 0.0219, 0.5693, 0.8676], ["Zn", 0.3242, 0.5163, 0.629], ["O", 0.5597, 0.5325, 0.8935], ["O", 0.2961, 0.3106, 0.9117], ["La", 0.9336, 0.9906, 0.7093], ["La", 0.7032, 0.6175, 0.8534], ["O", 0.5083, 0.9829, 0.6117], ["La", 0.6647, 0.0994, 0.7632], ["O", 0.6105, 0.2037, 0.7233], ["N", 0.1788, 0.8375, 0.6207], ["O", 0.6928, 0.9519, 0.6804], ["O", 0.5325, 0.4256, 0.8113], ["La", 0.5172, 0.3225, 0.9291], ["O", 0.3863, 0.6927, 0.6103], ["Zn", 0.6465, 0.1589, 0.6269], ["O", 0.4719, 0.6735, 0.7266], ["La", 0.0634, 0.5944, 0.6861], ["O", 0.9377, 0.1453, 0.834], ["O", 0.5514, 0.6933, 0.8389], ["O", 0.1332, 0.0465, 0.8763], ["O", 0.8073, 0.7571, 0.7267], ["Zn", 0.3693, 0.0096, 0.6319], ["La", 0.0634, 0.28, 0.8724], ["Zn", 0.041, 0.2935, 0.6922], ["O", 0.8985, 0.5321, 0.9089], ["O", 0.864, 0.8549, 0.8452], ["La", 0.2855, 0.5039, 0.9366], ["O", 0.6621, 0.8617, 0.9621], ["La", 0.4741, 0.7582, 0.683], ["O", 0.183, 0.5142, 0.8955], ["Zn", 0.843, 0.0232, 0.9459], ["Zn", 0.0349, 0.316, 0.7461], ["O", 0.9143, 0.835, 0.668], ["Zn", 0.3974, 0.3532, 0.8755], ["La", 0.3576, 0.8686, 0.8057], ["O", 0.4768, 0.4825, 0.616], ["O", 0.0061, 0.6065, 0.7318], ["O", 0.1476, 0.3044, 0.9608], ["La", 0.3181, 0.9993, 0.8756], ["O", 0.5658, 0.5998, 0.677], ["N", 0.8907, 0.0663, 0.9068], ["La", 0.7197, 0.9469, 0.8269], ["O", 0.2575, 0.9192, 0.92], ["O", 0.9411, 0.3722, 0.6676], ["La", 0.4732, 0.9191, 0.9402], ["O", 0.1337, 0.9907, 0.7268], ["Zn", 0.9968, 0.8086, 0.6332], ["La", 0.1055, 0.0741, 0.8261], ["O", 0.413, 0.6849, 0.785], ["O", 0.9817, 0.9783, 0.9631], ["O", 0.1318, 0.4832, 0.8352], ["N", 0.1581, 0.3487, 0.6166], ["O", 0.775, 0.5027, 0.6866], ["N", 0.9931, 0.1396, 0.6663], ["La", 0.5963, 0.4243, 0.6486], ["O", 0.5956, 0.0841, 0.8103], ["O", 0.6164, 0.1225, 0.9162], ["O", 0.1769, 0.4601, 0.7114]]}, "definitions": "The barrier for holes is the channel's valence edge less the insulator's, and that for electrons is the insulator's conduction edge less the channel's. By our own rule, the glass's valence edge passes over one filled level for every 20 anions, which in oxides usually puts it 0.2 to 0.7 eV under the highest, and with nitrogen can put it further. Its conduction edge passes over up to as many empty levels that are spread over fewer than ten atoms.", "run_times": ["r²SCAN and HSE06 on the channel's crystal (4 atoms): 11 s on 16 vCPUs (Intel Xeon).", "melt, quench and vibrations of the glass with PET-MAD, 6 runs (98 atoms): 1,803 to 2,011 s each on 4 vCPUs (AMD EPYC).", "r²SCAN relaxation of the glass in the DFT code, 6 runs (98 atoms): 229 to 930 s each on 16 vCPUs (AMD EPYC, Intel Xeon).", "levels of the glass in the DFT code, once with HSE06 and twice with dielectric-dependent PBE0, 6 runs (98 atoms): 443 to 724 s each on 16 vCPUs (AMD EPYC, Intel Xeon).", "melt and quench of the insulator on the channel with PET-MAD, 10 runs (284 atoms): 761 to 2,189 s each on 16 vCPUs (AMD EPYC, Intel Xeon).", "r²SCAN relaxation of the stack in the DFT code, 10 runs (374 atoms): 537 to 1,206 s each on 16 vCPUs (AMD EPYC, Intel Xeon)."]}